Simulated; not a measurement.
{"formula": "Ba2Cu(AsO4)2", "space_group": "P-1", "property": "effective masses", "method": {"name": "r²SCAN without spin–orbit coupling or phonons, as the bare bands' conductivity masses, averaged over each edge's carriers at 300 K", "program": "The DFT code and BoltzTraP2 26.3.1"}, "notes": ["A carrier's mass is the harmonic mean over directions.", "The distance to the next band is the least at one k-point, among the states within 0.1 eV of the edge.", "The moments are held in their order, which a real crystal may have lost at 300 K. Another order, even of nearly the same energy, can halve or double a heavy mass.", "Values are capped at 50 mₑ. A heavier mass is only rough, and the interpolation's noise can make it far too light.", "The remaining notes are on the crystal's structure and ground state.", "r²SCAN can choose the wrong magnetic order, or give one to a crystal that really has none."], "caution": "Some of these results are doubtful; see the notes after them.", "structure": {"cell": {"a": 4.969, "b": 5.536, "c": 7.538, "alpha": 77.52, "beta": 80.82, "gamma": 82.91}, "sites": [["Ba", "2i", 0.2021, 0.4877, 0.6979], ["Cu", "1a", 0, 0, 0], ["As", "2i", 0.3724, 0.0793, 0.248], ["O", "2i", 0.2147, 0.2311, 0.0611], ["O", "2i", 0.2914, 0.2642, 0.4016], ["O", "2i", 0.2803, 0.9194, 0.8069], ["O", "2i", 0.2827, 0.7877, 0.3119]], "relaxed_in": "r²SCAN", "starting_structure": "a calculated one from the Open Quantum Materials Database"}, "values": {"electron_mass_mₑ": "over 50", "electron_masses_by_direction_mₑ": {"at 28° from the normal to the bc plane": "over 50", "at 5° from [111]": "over 50", "at 20° from [01−1]": "over 50"}, "electron_density_of_states_mass_mₑ": 22, "effective_density_of_conduction_states_at_300_K_per_cm3": 2.6e+21, "distance_to_the_next_conduction_band_of_its_spin_eV": 1.89, "hole_mass_mₑ": 36, "hole_masses_by_direction_mₑ": {"at 8° from [011]": 25, "at 11° from the normal to the bc plane": 27, "at 27° from [11−1]": "over 50"}, "hole_density_of_states_mass_mₑ": 18, "effective_density_of_valence_states_at_300_K_per_cm3": 2e+21, "distance_to_the_next_valence_band_of_its_spin_eV": 0.6}, "ground_state": {"method": "r²SCAN", "program": "dft", "energy_above_hull_meV_per_atom": 33, "magnetic_order": "antiferromagnetic"}, "notes_on_the_results": {"notes": ["Electrons: 56 mₑ at 28° from the normal to the bc plane, 84 at 5° from [111] and 510 at 20° from [01−1], with a harmonic mean of 95. Their density-of-states mass, with all bands and valleys, is 22.3 mₑ. At the edge's own wavevector, the next band of its spin lies 3.14 eV higher. Among the states within 0.1 eV of the edge, that vertical distance falls to about 1.89 eV.", "Holes: 24.7 mₑ at 8° from [011], 27.2 at 11° from the normal to the bc plane and 160 at 27° from [11−1], with a harmonic mean of 35.9. Their density-of-states mass, with all bands and valleys, is 18.4 mₑ. At the edge's own wavevector, the next band of its spin lies 0.73 eV lower. Among the states within 0.1 eV of the edge, that vertical distance falls to about 0.60 eV.", "The gap of these bands, 1.86 eV, is well under HSE06's, 4.14, but HSE06 can overstate the gaps of such compounds, so either may be the nearer.", "The magnetic cell is twice as large as the crystal's primitive cell. That folds the bands, so the next band can be the same one, brought from another wavevector.", "The remaining notes are on the crystal's structure and ground state.", "Without a U, the gap in r²SCAN of a compound with moments on an open d shell can be several times too narrow."], "on_the_method": {"known_error": "We have no test on magnets or on bands as narrow as its electrons' and holes', whose masses depend strongly on the functional, and whose real carriers often hop as small polarons."}}, "run_times": {"this_property": ["r²SCAN single point with band energies, 5 runs (26 atoms, 112 k-points, spin-polarised): from 21 s (bands at 2 k-points) to 87 s (bands at 320 k-points) on 16 vCPUs (AMD EPYC), summing to 4.6 min.", "BoltzTraP2, band interpolation and Boltzmann transport (26 atoms, 4 bands, 82 irreducible k-points): 3 s on 4 vCPUs (AMD EPYC).", "Together these used 74 vCPU-minutes."]}}